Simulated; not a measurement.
{"material": "amorphous Si₀.₆Ti₀.₄O₁.₂₂N₀.₅₂ on GaN", "family": "amorphous insulators on GaN and silicon carbide", "design": {"channel": "GaN", "host": "Si", "guest": "Ti", "share": 0.4, "nitrogen": 0.3}, "what": "one periodic stack of amorphous Si₀.₆Ti₀.₄O₁.₂₂N₀.₅₂ and GaN(0001), with two interfaces", "formula": "Ga120Ti18H18N146O60Si27", "method": "Quenched from the melt with the learned potential PET-MAD, and partly relaxed in r²SCAN with the channel's inner planes held. The barriers use this stack's line-up, HSE06 edges for the channel, and dielectric-dependent PBE0 edges for the vibrating glass. The channel is two mirrored halves, whose backs are capped with hydrogen and face each other across a gap.", "check_against_measurements": {"summary": "Barriers for holes were compared with 18 photoemission values from three groups, mostly of simple oxides on GaN. A change of insulator within one group's values was 0.63 eV off, against 1.03 eV for predicting no change, but among the metal oxides alone it was hardly better than predicting no change. Barriers for electrons failed the same check (1.6 eV off, no better than no change), and oxynitrides, the interface's own dipole and the other properties are unchecked.", "properties": {"barrier for holes": {"bar": "missed, with an error in a change of 0.63 eV, where 0.5 was allowed and predicting no change gives 1.03", "least_change_taken_as_resolved": "0.65 eV"}}, "failed": {"barrier for electrons": "an error in a change of 1.63 eV, against a bar of 0.50 and 1.60 for predicting no change"}}, "known_limit": "Against 12 measured cases on GaN and SiC, ten of this method's conduction edges were within about 0.8 eV, as often high as low. MgO's was about 3 eV too low, and that of an oxide of Al and Ti 1.5 eV too high. So a change in the barrier for electrons between insulators was no better than predicting none.", "caveats": ["By our own rule, a cell is partly crystallised if its cations' strongest Bragg peak is over half a perfect crystal's. Glassy ones have 0.15 to 0.4 of it, and some lie between.", "The hybrid's gaps of these glasses can miss those of real films by about 2 eV either way. Silica's is 9.9 eV against a measured 8.9 (Afanas'ev and Stesmans, 2000), and MgO's barriers on GaN are 2.3 eV for holes and 0.1 for electrons, against a measured 1.2 and 2.8 (Supardan and colleagues, 2019)."], "against_photoemission": "This very pair wasn't compared. In the check's SiO₂ on GaN, the barrier for holes is within 0.1 eV of the median of 2 series of measurements (whose values span 1.2 eV). Nitrogen moves the valence edge, and this design may miss by another amount.", "quench_ps": 13.8, "partly_crystallised": false, "strongest_bragg_peak_of_the_cations": 0.19, "barriers_ev": {"electrons": 1.717, "holes": -0.211}, "r2scan_gap_at_one_k_point_ev": 0.752, "largest_force_left_ev_angstrom": 0.116, "structure_from_learned_potential": {"lattice_angstrom": [[9.567, 5.524, 0.0], [-9.567, 5.524, 0.0], [0.0, 0.0, 46.797]], "sites_fractional": [["Ga", 0.004, 0.5005, 0.6009], ["Ga", 0.1706, 0.8326, 0.5968], ["Ga", 0.0129, 0.0045, 0.5975], ["Ga", 0.1795, 0.3316, 0.602], ["Ga", 0.3301, 0.6629, 0.6003], ["Ga", 0.3427, 0.1695, 0.5988], ["Ga", 0.5107, 0.5067, 0.5972], ["Ga", 0.6811, 0.8517, 0.6029], ["Ga", 0.5043, 0.0047, 0.5968], ["Ga", 0.6744, 0.3362, 0.5975], ["Ga", 0.8392, 0.6672, 0.5967], ["Ga", 0.829, 0.1468, 0.6019], ["N", 0.1679, 0.6631, 0.5848], ["N", 0.3367, 0.0013, 0.5848], ["N", 0.1792, 0.1729, 0.5848], ["N", 0.3388, 0.5012, 0.5869], ["N", 0.5011, 0.8321, 0.5878], ["N", 0.5091, 0.3402, 0.5843], ["N", 0.6743, 0.678, 0.5875], ["N", 0.8476, 0.0002, 0.5829], ["N", 0.6749, 0.1676, 0.5851], ["N", 0.8406, 0.5016, 0.5843], ["N", 0.0043, 0.8332, 0.5844], ["N", 0.0035, 0.3271, 0.5908], ["Ga", 0.1663, 0.6656, 0.5436], ["Ga", 0.3336, 0.0006, 0.5433], ["Ga", 0.168, 0.1677, 0.5437], ["Ga", 0.3331, 0.4996, 0.5443], ["Ga", 0.5004, 0.8324, 0.5448], ["Ga", 0.5009, 0.3339, 0.5433], ["Ga", 0.6681, 0.6697, 0.5444], ["Ga", 0.8347, 1.0, 0.5431], ["Ga", 0.6687, 0.1671, 0.5436], ["Ga", 0.8346, 0.5001, 0.5433], ["Ga", 0.0003, 0.834, 0.5432], ["Ga", 1.0, 0.3314, 0.5458], ["N", 0.0, 0.5, 0.5304], ["N", 0.1667, 0.8333, 0.5304], ["N", 0.0, 0.0, 0.5304], ["N", 0.1667, 0.3333, 0.5304], ["N", 0.3333, 0.6667, 0.5304], ["N", 0.3333, 0.1667, 0.5304], ["N", 0.5, 0.5, 0.5304], ["N", 0.6667, 0.8333, 0.5304], ["N", 0.5, 0.0, 0.5304], ["N", 0.6667, 0.3333, 0.5304], ["N", 0.8333, 0.6667, 0.5304], ["N", 0.8333, 0.1667, 0.5304], ["Ga", 0.0, 0.5, 0.4886], ["Ga", 0.1667, 0.8333, 0.4886], ["Ga", 0.0, 0.0, 0.4886], ["Ga", 0.1667, 0.3333, 0.4886], ["Ga", 0.3333, 0.6667, 0.4886], ["Ga", 0.3333, 0.1667, 0.4886], ["Ga", 0.5, 0.5, 0.4886], ["Ga", 0.6667, 0.8333, 0.4886], ["Ga", 0.5, 0.0, 0.4886], ["Ga", 0.6667, 0.3333, 0.4886], ["Ga", 0.8333, 0.6667, 0.4886], ["Ga", 0.8333, 0.1667, 0.4886], ["N", 0.1667, 0.6667, 0.4749], ["N", 0.3333, 1.0, 0.4749], ["N", 0.1667, 0.1667, 0.4749], ["N", 0.3333, 0.5, 0.4749], ["N", 0.5, 0.8333, 0.4749], ["N", 0.5, 0.3333, 0.4749], ["N", 0.6667, 0.6667, 0.4749], ["N", 0.8333, 1.0, 0.4749], ["N", 0.6667, 0.1667, 0.4749], ["N", 0.8333, 0.5, 0.4749], ["N", 0.0, 0.8333, 0.4749], ["N", 1.0, 0.3333, 0.4749], ["Ga", 0.1667, 0.6667, 0.4331], ["Ga", 0.3333, 1.0, 0.4331], ["Ga", 0.1667, 0.1667, 0.4331], ["Ga", 0.3333, 0.5, 0.4331], ["Ga", 0.5, 0.8333, 0.4331], ["Ga", 0.5, 0.3333, 0.4331], ["Ga", 0.6667, 0.6667, 0.4331], ["Ga", 0.8333, 1.0, 0.4331], ["Ga", 0.6667, 0.1667, 0.4331], ["Ga", 0.8333, 0.5, 0.4331], ["Ga", 0.0, 0.8333, 0.4331], ["Ga", 1.0, 0.3333, 0.4331], ["N", 0.0, 0.5, 0.4194], ["N", 0.1667, 0.8333, 0.4194], ["N", 0.0, 0.0, 0.4194], ["N", 0.1667, 0.3333, 0.4194], ["N", 0.3333, 0.6667, 0.4194], ["N", 0.3333, 0.1667, 0.4194], ["N", 0.5, 0.5, 0.4194], ["N", 0.6667, 0.8333, 0.4194], ["N", 0.5, 0.0, 0.4194], ["N", 0.6667, 0.3333, 0.4194], ["N", 0.8333, 0.6667, 0.4194], ["N", 0.8333, 0.1667, 0.4194], ["Ga", 0.0, 0.5, 0.3776], ["Ga", 0.1667, 0.8333, 0.3776], ["Ga", 0.0, 0.0, 0.3776], ["Ga", 0.1667, 0.3333, 0.3776], ["Ga", 0.3333, 0.6667, 0.3776], ["Ga", 0.3333, 0.1667, 0.3776], ["Ga", 0.5, 0.5, 0.3776], ["Ga", 0.6667, 0.8333, 0.3776], ["Ga", 0.5, 0.0, 0.3776], ["Ga", 0.6667, 0.3333, 0.3776], ["Ga", 0.8333, 0.6667, 0.3776], ["Ga", 0.8333, 0.1667, 0.3776], ["N", 0.1667, 0.6667, 0.3639], ["N", 0.3333, 1.0, 0.3639], ["N", 0.1667, 0.1667, 0.3639], ["N", 0.3333, 0.5, 0.3639], ["N", 0.5, 0.8333, 0.3639], ["N", 0.5, 0.3333, 0.3639], ["N", 0.6667, 0.6667, 0.3639], ["N", 0.8333, 1.0, 0.3639], ["N", 0.6667, 0.1667, 0.3639], ["N", 0.8333, 0.5, 0.3639], ["N", 0.0, 0.8333, 0.3639], ["N", 1.0, 0.3333, 0.3639], ["H", 0.3333, 1.0, 0.3421], ["H", 0.1667, 0.1667, 0.3421], ["H", 0.3333, 0.5, 0.3421], ["H", 0.5, 0.8333, 0.3421], ["H", 0.6667, 0.6667, 0.3421], ["H", 0.6667, 0.1667, 0.3421], ["H", 0.8333, 0.5, 0.3421], ["H", 0.0, 0.8333, 0.3421], ["H", 1.0, 0.3333, 0.3421], ["Ga", 0.9934, 0.5037, 0.9973], ["Ga", 0.1657, 0.8395, 0.0017], ["Ga", 0.988, 0.9901, 0.0034], ["Ga", 0.1669, 0.3364, 0.9993], ["Ga", 0.3297, 0.6712, 0.9979], ["Ga", 0.3289, 0.1702, 0.0014], ["Ga", 0.4989, 0.5015, 0.0004], ["Ga", 0.6529, 0.8297, 0.9991], ["Ga", 0.4923, 0.0021, 0.9998], ["Ga", 0.6644, 0.3384, 0.9949], ["Ga", 0.8351, 0.6821, 0.0026], ["Ga", 0.8307, 0.1704, 0.005], ["N", 0.1599, 0.6673, 0.0133], ["N", 0.3302, 0.0044, 0.0153], ["N", 0.1558, 0.1634, 0.0138], ["N", 0.3329, 0.5053, 0.0127], ["N", 0.4921, 0.8371, 0.014], ["N", 0.4997, 0.334, 0.0137], ["N", 0.6635, 0.6703, 0.0139], ["N", 0.8234, 0.9991, 0.0129], ["N", 0.6638, 0.1709, 0.0122], ["N", 0.8276, 0.506, 0.012], ["N", 0.0031, 0.8353, 0.0176], ["N", 0.9987, 0.3381, 0.0124], ["Ga", 0.1659, 0.6665, 0.055], ["Ga", 0.3329, 0.0003, 0.0562], ["Ga", 0.1662, 0.1666, 0.0557], ["Ga", 0.334, 0.5018, 0.0549], ["Ga", 0.498, 0.8334, 0.0552], ["Ga", 0.5011, 0.3335, 0.0551], ["Ga", 0.6658, 0.6667, 0.0557], ["Ga", 0.8313, 0.9987, 0.0562], ["Ga", 0.6643, 0.1674, 0.0552], ["Ga", 0.8323, 0.5, 0.0545], ["Ga", 0.0011, 0.8328, 0.0578], ["Ga", 0.0017, 0.3358, 0.0555], ["N", 0.0, 0.5, 0.0692], ["N", 0.1667, 0.8333, 0.0692], ["N", 0.0, 0.0, 0.0692], ["N", 0.1667, 0.3333, 0.0692], ["N", 0.3333, 0.6667, 0.0692], ["N", 0.3333, 0.1667, 0.0692], ["N", 0.5, 0.5, 0.0692], ["N", 0.6667, 0.8333, 0.0692], ["N", 0.5, 0.0, 0.0692], ["N", 0.6667, 0.3333, 0.0692], ["N", 0.8333, 0.6667, 0.0692], ["N", 0.8333, 0.1667, 0.0692], ["Ga", 0.0, 0.5, 0.111], ["Ga", 0.1667, 0.8333, 0.111], ["Ga", 0.0, 0.0, 0.111], ["Ga", 0.1667, 0.3333, 0.111], ["Ga", 0.3333, 0.6667, 0.111], ["Ga", 0.3333, 0.1667, 0.111], ["Ga", 0.5, 0.5, 0.111], ["Ga", 0.6667, 0.8333, 0.111], ["Ga", 0.5, 0.0, 0.111], ["Ga", 0.6667, 0.3333, 0.111], ["Ga", 0.8333, 0.6667, 0.111], ["Ga", 0.8333, 0.1667, 0.111], ["N", 0.1667, 0.6667, 0.1247], ["N", 0.3333, 1.0, 0.1247], ["N", 0.1667, 0.1667, 0.1247], ["N", 0.3333, 0.5, 0.1247], ["N", 0.5, 0.8333, 0.1247], ["N", 0.5, 0.3333, 0.1247], ["N", 0.6667, 0.6667, 0.1247], ["N", 0.8333, 1.0, 0.1247], ["N", 0.6667, 0.1667, 0.1247], ["N", 0.8333, 0.5, 0.1247], ["N", 0.0, 0.8333, 0.1247], ["N", 1.0, 0.3333, 0.1247], ["Ga", 0.1667, 0.6667, 0.1665], ["Ga", 0.3333, 1.0, 0.1665], ["Ga", 0.1667, 0.1667, 0.1665], ["Ga", 0.3333, 0.5, 0.1665], ["Ga", 0.5, 0.8333, 0.1665], ["Ga", 0.5, 0.3333, 0.1665], ["Ga", 0.6667, 0.6667, 0.1665], ["Ga", 0.8333, 1.0, 0.1665], ["Ga", 0.6667, 0.1667, 0.1665], ["Ga", 0.8333, 0.5, 0.1665], ["Ga", 0.0, 0.8333, 0.1665], ["Ga", 1.0, 0.3333, 0.1665], ["N", 0.0, 0.5, 0.1802], ["N", 0.1667, 0.8333, 0.1802], ["N", 0.0, 0.0, 0.1802], ["N", 0.1667, 0.3333, 0.1802], ["N", 0.3333, 0.6667, 0.1802], ["N", 0.3333, 0.1667, 0.1802], ["N", 0.5, 0.5, 0.1802], ["N", 0.6667, 0.8333, 0.1802], ["N", 0.5, 0.0, 0.1802], ["N", 0.6667, 0.3333, 0.1802], ["N", 0.8333, 0.6667, 0.1802], ["N", 0.8333, 0.1667, 0.1802], ["Ga", 0.0, 0.5, 0.222], ["Ga", 0.1667, 0.8333, 0.222], ["Ga", 0.0, 0.0, 0.222], ["Ga", 0.1667, 0.3333, 0.222], ["Ga", 0.3333, 0.6667, 0.222], ["Ga", 0.3333, 0.1667, 0.222], ["Ga", 0.5, 0.5, 0.222], ["Ga", 0.6667, 0.8333, 0.222], ["Ga", 0.5, 0.0, 0.222], ["Ga", 0.6667, 0.3333, 0.222], ["Ga", 0.8333, 0.6667, 0.222], ["Ga", 0.8333, 0.1667, 0.222], ["N", 0.1667, 0.6667, 0.2357], ["N", 0.3333, 1.0, 0.2357], ["N", 0.1667, 0.1667, 0.2357], ["N", 0.3333, 0.5, 0.2357], ["N", 0.5, 0.8333, 0.2357], ["N", 0.5, 0.3333, 0.2357], ["N", 0.6667, 0.6667, 0.2357], ["N", 0.8333, 1.0, 0.2357], ["N", 0.6667, 0.1667, 0.2357], ["N", 0.8333, 0.5, 0.2357], ["N", 0.0, 0.8333, 0.2357], ["N", 1.0, 0.3333, 0.2357], ["H", 0.3333, 1.0, 0.2575], ["H", 0.1667, 0.1667, 0.2575], ["H", 0.3333, 0.5, 0.2575], ["H", 0.5, 0.8333, 0.2575], ["H", 0.6667, 0.6667, 0.2575], ["H", 0.6667, 0.1667, 0.2575], ["H", 0.8333, 0.5, 0.2575], ["H", 0.0, 0.8333, 0.2575], ["H", 1.0, 0.3333, 0.2575], ["O", 0.5146, 0.5024, 0.64], ["N", 0.3383, 0.2489, 0.7453], ["Si", 0.405, 0.0904, 0.8857], ["Ti", 0.1716, 0.6035, 0.8451], ["N", 0.2293, 0.3164, 0.6455], ["O", 0.0752, 0.4431, 0.7532], ["Si", 0.6454, 0.3814, 0.7031], ["N", 0.7732, 0.2172, 0.8543], ["N", 0.0624, 0.0126, 0.6364], ["O", 0.5231, 0.4784, 0.962], ["O", 0.7522, 0.9741, 0.9354], ["O", 0.3255, 0.1397, 0.7923], ["Si", 0.1725, 0.4943, 0.7251], ["Ti", 0.0036, 0.896, 0.9431], ["O", 0.5251, 0.1314, 0.7492], ["N", 0.0928, 0.1223, 0.8397], ["O", 0.6156, 0.227, 0.6921], ["N", 0.3214, 0.1654, 0.9604], ["Ti", 0.1861, 0.7208, 0.6661], ["N", 0.8027, 0.0409, 0.8271], ["Ti", 0.1331, 0.6748, 0.9448], ["Ti", 0.5498, 0.9122, 0.6593], ["O", 0.9475, 0.9353, 0.7934], ["O", 0.4593, 0.6989, 0.7861], ["Ti", 0.8949, 0.4042, 0.8649], ["O", 0.4809, 0.8233, 0.9137], ["Si", 0.4743, 0.8524, 0.8795], ["N", 0.1388, 0.5533, 0.6929], ["O", 0.5548, 0.7503, 0.6442], ["O", 0.452, 0.0035, 0.9616], ["Ti", 0.9896, 0.8369, 0.6555], ["O", 0.3831, 0.5535, 0.6794], ["Si", 0.4016, 0.3402, 0.6537], ["Ti", 0.352, 0.0898, 0.757], ["O", 0.8847, 0.8455, 0.9728], ["O", 0.3922, 0.4133, 0.7944], ["O", 0.8825, 0.2396, 0.9394], ["N", 0.6864, 0.9958, 0.6868], ["O", 0.2607, 0.7568, 0.7677], ["Si", 0.2147, 0.2252, 0.942], ["O", 0.0308, 0.6407, 0.7339], ["O", 0.5046, 0.8727, 0.7429], ["Si", 0.8246, 0.0108, 0.6657], ["O", 0.6365, 0.9146, 0.8702], ["N", 0.9732, 0.5064, 0.9566], ["O", 0.155, 0.8136, 0.6355], ["O", 0.1209, 0.5553, 0.8071], ["Si", 0.1591, 0.026, 0.85], ["Ti", 0.7045, 0.2577, 0.7623], ["N", 0.4791, 0.3589, 0.6874], ["N", 0.6746, 0.3299, 0.9538], ["O", 0.9724, 0.1629, 0.6667], ["O", 0.6463, 0.7245, 0.9142], ["O", 0.5198, 0.0375, 0.6368], ["O", 0.146, 0.7148, 0.9067], ["N", 0.8086, 0.5052, 0.6873], ["O", 0.1876, 0.1335, 0.6876], ["N", 0.732, 0.4451, 0.8542], ["Si", 0.7457, 0.5986, 0.844], ["O", 0.667, 0.6029, 0.7758], ["O", 0.3221, 0.1142, 0.8603], ["N", 0.7469, 0.0009, 0.6326], ["O", 0.8479, 0.6543, 0.6375], ["Ti", 0.5067, 0.3489, 0.9389], ["N", 0.9406, 0.2779, 0.8009], ["O", 0.8051, 0.6988, 0.8731], ["O", 0.637, 0.6653, 0.6914], ["O", 0.8631, 0.6881, 0.8205], ["Ti", 0.9923, 0.1133, 0.8094], ["Ti", 0.2059, 0.4749, 0.667], ["Ti", 0.5487, 0.2006, 0.6555], ["O", 0.1946, 0.3344, 0.9613], ["O", 0.7555, 0.8867, 0.7303], ["Si", 0.8335, 0.5022, 0.6514], ["O", 0.0223, 0.6286, 0.8568], ["Ti", 0.5312, 0.5884, 0.7986], ["O", 0.2758, 0.6723, 0.9605], ["O", 0.4528, 0.9852, 0.8743], ["N", 0.3966, 0.2039, 0.6374], ["N", 0.8274, 0.3975, 0.9027], ["O", 0.8667, 0.4509, 0.7776], ["N", 0.8439, 0.7039, 0.7264], ["O", 0.9801, 0.5139, 0.6406], ["N", 0.1588, 0.869, 0.9594], ["O", 0.778, 0.1673, 0.7429], ["O", 0.1281, 0.9006, 0.8262], ["Si", 0.1334, 0.7728, 0.7551], ["O", 0.1323, 0.2215, 0.7805], ["Si", 0.9898, 0.8287, 0.806], ["Ti", 0.301, 0.2857, 0.7104], ["N", 0.0561, 0.7651, 0.6842], ["Si", 0.7786, 0.7885, 0.7077], ["Si", 0.0077, 0.4328, 0.7853], ["O", 0.8846, 0.1062, 0.8896], ["Si", 0.9364, 0.6484, 0.7071], ["N", 0.6959, 0.3556, 0.6376], ["Si", 0.7768, 0.0622, 0.8622], ["Si", 0.7878, 0.1842, 0.8179], ["Si", 0.5334, 0.6245, 0.665], ["Si", 0.1112, 0.1486, 0.659], ["O", 0.329, 0.606, 0.7363], ["O", 0.5668, 0.7693, 0.9644], ["N", 0.0411, 0.0903, 0.9342], ["N", 0.8668, 0.8857, 0.6775], ["Si", 0.8352, 0.365, 0.9391], ["O", 0.082, 0.4382, 0.8608], ["O", 0.1845, 0.3639, 0.7103], ["Ti", 0.6735, 0.9919, 0.7284], ["N", 0.6852, 0.4105, 0.7385], ["O", 0.3713, 0.8346, 0.6743], ["O", 0.6632, 0.1835, 0.7985], ["Ti", 0.0204, 0.7426, 0.8869], ["Si", 0.3221, 0.0144, 0.9495], ["Si", 0.607, 0.8256, 0.9323], ["O", 0.0166, 0.7479, 0.779], ["O", 0.207, 0.9271, 0.7417], ["Si", 0.7462, 0.6667, 0.9062], ["O", 0.5371, 0.2422, 0.8954], ["N", 0.906, 0.7342, 0.9214], ["Si", 0.2896, 0.261, 0.781], ["O", 0.3372, 0.3062, 0.9182], ["O", 0.3193, 0.0235, 0.915], ["O", 0.3527, 0.7239, 0.8608], ["O", 0.6028, 0.594, 0.8341], ["O", 0.2478, 0.6033, 0.6376], ["Si", 0.8955, 0.11, 0.9243], ["Ti", 0.7997, 0.5737, 0.7591], ["Si", 0.679, 0.3868, 0.8878], ["O", 0.0899, 0.9208, 0.8787], ["O", 0.6428, 0.4932, 0.9072], ["Si", 0.3901, 0.7328, 0.7592]]}, "structure_after_r2scan": {"lattice_angstrom": [[9.567, 5.524, 0.0], [-9.567, 5.524, 0.0], [0.0, 0.0, 46.797]], "sites_fractional": [["Ga", 0.004, 0.4995, 0.6013], ["Ga", 0.1709, 0.8318, 0.5975], ["Ga", 0.0126, 0.0032, 0.5982], ["Ga", 0.1795, 0.3302, 0.6027], ["Ga", 0.3304, 0.6619, 0.6009], ["Ga", 0.3425, 0.1686, 0.5993], ["Ga", 0.5104, 0.5054, 0.5978], ["Ga", 0.6802, 0.8506, 0.6032], ["Ga", 0.5043, 0.0043, 0.5974], ["Ga", 0.6747, 0.3359, 0.5979], ["Ga", 0.8391, 0.666, 0.5973], ["Ga", 0.8282, 0.1449, 0.6025], ["N", 0.1683, 0.6624, 0.5852], ["N", 0.3368, 0.0005, 0.5851], ["N", 0.179, 0.1719, 0.585], ["N", 0.3388, 0.5004, 0.5872], ["N", 0.5013, 0.8319, 0.588], ["N", 0.5094, 0.3398, 0.5845], ["N", 0.6742, 0.6765, 0.5877], ["N", 0.8473, 0.9994, 0.5831], ["N", 0.6748, 0.1669, 0.5854], ["N", 0.8414, 0.5015, 0.5845], ["N", 0.0045, 0.832, 0.5848], ["N", 0.0036, 0.3263, 0.5911], ["Ga", 0.1664, 0.6656, 0.544], ["Ga", 0.3336, 0.0005, 0.5436], ["Ga", 0.168, 0.1677, 0.544], ["Ga", 0.333, 0.4995, 0.5446], ["Ga", 0.5002, 0.8325, 0.5451], ["Ga", 0.5009, 0.3339, 0.5436], ["Ga", 0.6682, 0.6696, 0.5447], ["Ga", 0.8349, 0.0001, 0.5433], ["Ga", 0.6687, 0.167, 0.544], ["Ga", 0.8347, 0.5001, 0.5435], ["Ga", 0.0004, 0.8338, 0.5436], ["Ga", 0.9999, 0.3311, 0.5462], ["N", 0.0, 0.5, 0.5304], ["N", 0.1667, 0.8333, 0.5304], ["N", 0.0, 0.0, 0.5304], ["N", 0.1667, 0.3333, 0.5304], ["N", 0.3333, 0.6667, 0.5304], ["N", 0.3333, 0.1667, 0.5304], ["N", 0.5, 0.5, 0.5304], ["N", 0.6667, 0.8333, 0.5304], ["N", 0.5, 0.0, 0.5304], ["N", 0.6667, 0.3333, 0.5304], ["N", 0.8333, 0.6667, 0.5304], ["N", 0.8333, 0.1667, 0.5304], ["Ga", 0.0, 0.5, 0.4886], ["Ga", 0.1667, 0.8333, 0.4886], ["Ga", 0.0, 0.0, 0.4886], ["Ga", 0.1667, 0.3333, 0.4886], ["Ga", 0.3333, 0.6667, 0.4886], ["Ga", 0.3333, 0.1667, 0.4886], ["Ga", 0.5, 0.5, 0.4886], ["Ga", 0.6667, 0.8333, 0.4886], ["Ga", 0.5, 0.0, 0.4886], ["Ga", 0.6667, 0.3333, 0.4886], ["Ga", 0.8333, 0.6667, 0.4886], ["Ga", 0.8333, 0.1667, 0.4886], ["N", 0.1667, 0.6667, 0.4749], ["N", 0.3333, 1.0, 0.4749], ["N", 0.1667, 0.1667, 0.4749], ["N", 0.3333, 0.5, 0.4749], ["N", 0.5, 0.8333, 0.4749], ["N", 0.5, 0.3333, 0.4749], ["N", 0.6667, 0.6667, 0.4749], ["N", 0.8333, 1.0, 0.4749], ["N", 0.6667, 0.1667, 0.4749], ["N", 0.8333, 0.5, 0.4749], ["N", 0.0, 0.8333, 0.4749], ["N", 1.0, 0.3333, 0.4749], ["Ga", 0.1667, 0.6667, 0.4331], ["Ga", 0.3333, 1.0, 0.4331], ["Ga", 0.1667, 0.1667, 0.4331], ["Ga", 0.3333, 0.5, 0.4331], ["Ga", 0.5, 0.8333, 0.4331], ["Ga", 0.5, 0.3333, 0.4331], ["Ga", 0.6667, 0.6667, 0.4331], ["Ga", 0.8333, 1.0, 0.4331], ["Ga", 0.6667, 0.1667, 0.4331], ["Ga", 0.8333, 0.5, 0.4331], ["Ga", 0.0, 0.8333, 0.4331], ["Ga", 1.0, 0.3333, 0.4331], ["N", 0.0, 0.5, 0.4194], ["N", 0.1667, 0.8333, 0.4194], ["N", 0.0, 0.0, 0.4194], ["N", 0.1667, 0.3333, 0.4194], ["N", 0.3333, 0.6667, 0.4194], ["N", 0.3333, 0.1667, 0.4194], ["N", 0.5, 0.5, 0.4194], ["N", 0.6667, 0.8333, 0.4194], ["N", 0.5, 0.0, 0.4194], ["N", 0.6667, 0.3333, 0.4194], ["N", 0.8333, 0.6667, 0.4194], ["N", 0.8333, 0.1667, 0.4194], ["Ga", 0.0, 0.5, 0.3776], ["Ga", 0.1667, 0.8333, 0.3776], ["Ga", 0.0, 0.0, 0.3776], ["Ga", 0.1667, 0.3333, 0.3776], ["Ga", 0.3333, 0.6667, 0.3776], ["Ga", 0.3333, 0.1667, 0.3776], ["Ga", 0.5, 0.5, 0.3776], ["Ga", 0.6667, 0.8333, 0.3776], ["Ga", 0.5, 0.0, 0.3776], ["Ga", 0.6667, 0.3333, 0.3776], ["Ga", 0.8333, 0.6667, 0.3776], ["Ga", 0.8333, 0.1667, 0.3776], ["N", 0.1667, 0.6667, 0.3639], ["N", 0.3333, 1.0, 0.3639], ["N", 0.1667, 0.1667, 0.3639], ["N", 0.3333, 0.5, 0.3639], ["N", 0.5, 0.8333, 0.3639], ["N", 0.5, 0.3333, 0.3639], ["N", 0.6667, 0.6667, 0.3639], ["N", 0.8333, 1.0, 0.3639], ["N", 0.6667, 0.1667, 0.3639], ["N", 0.8333, 0.5, 0.3639], ["N", 0.0, 0.8333, 0.3639], ["N", 1.0, 0.3333, 0.3639], ["H", 0.3333, 1.0, 0.3421], ["H", 0.1667, 0.1667, 0.3421], ["H", 0.3333, 0.5, 0.3421], ["H", 0.5, 0.8333, 0.3421], ["H", 0.6667, 0.6667, 0.3421], ["H", 0.6667, 0.1667, 0.3421], ["H", 0.8333, 0.5, 0.3421], ["H", 0.0, 0.8333, 0.3421], ["H", 1.0, 0.3333, 0.3421], ["Ga", 0.9914, 0.5006, 0.9975], ["Ga", 0.1628, 0.8356, 0.0017], ["Ga", 0.9859, 0.9868, 0.0025], ["Ga", 0.1646, 0.3333, 0.9994], ["Ga", 0.3287, 0.6689, 0.9974], ["Ga", 0.326, 0.1664, 0.0015], ["Ga", 0.4965, 0.4991, 0.0001], ["Ga", 0.6498, 0.8254, 0.999], ["Ga", 0.4904, 1.0, 1.0], ["Ga", 0.6618, 0.3358, 0.9954], ["Ga", 0.8335, 0.6796, 0.0022], ["Ga", 0.8295, 0.1684, 0.0024], ["N", 0.1585, 0.6646, 0.0135], ["N", 0.3279, 0.0015, 0.0154], ["N", 0.1537, 0.1606, 0.0139], ["N", 0.3308, 0.5029, 0.0127], ["N", 0.4902, 0.8349, 0.0141], ["N", 0.4967, 0.3314, 0.0138], ["N", 0.6614, 0.667, 0.014], ["N", 0.8216, 0.9967, 0.0121], ["N", 0.663, 0.1682, 0.0122], ["N", 0.826, 0.504, 0.0123], ["N", 0.0013, 0.8334, 0.0176], ["N", 0.9965, 0.3347, 0.0124], ["Ga", 0.1657, 0.6662, 0.0548], ["Ga", 0.3325, 0.9999, 0.0561], ["Ga", 0.1656, 0.1661, 0.0555], ["Ga", 0.3336, 0.5016, 0.0547], ["Ga", 0.4975, 0.8332, 0.0551], ["Ga", 0.5006, 0.3332, 0.055], ["Ga", 0.6657, 0.6662, 0.0556], ["Ga", 0.831, 0.999, 0.0555], ["Ga", 0.6648, 0.1671, 0.0548], ["Ga", 0.8321, 0.5001, 0.0544], ["Ga", 0.001, 0.8329, 0.0576], ["Ga", 0.0008, 0.3349, 0.0551], ["N", 0.0, 0.5, 0.0692], ["N", 0.1667, 0.8333, 0.0692], ["N", 0.0, 0.0, 0.0692], ["N", 0.1667, 0.3333, 0.0692], ["N", 0.3333, 0.6667, 0.0692], ["N", 0.3333, 0.1667, 0.0692], ["N", 0.5, 0.5, 0.0692], ["N", 0.6667, 0.8333, 0.0692], ["N", 0.5, 0.0, 0.0692], ["N", 0.6667, 0.3333, 0.0692], ["N", 0.8333, 0.6667, 0.0692], ["N", 0.8333, 0.1667, 0.0692], ["Ga", 0.0, 0.5, 0.111], ["Ga", 0.1667, 0.8333, 0.111], ["Ga", 0.0, 0.0, 0.111], ["Ga", 0.1667, 0.3333, 0.111], ["Ga", 0.3333, 0.6667, 0.111], ["Ga", 0.3333, 0.1667, 0.111], ["Ga", 0.5, 0.5, 0.111], ["Ga", 0.6667, 0.8333, 0.111], ["Ga", 0.5, 0.0, 0.111], ["Ga", 0.6667, 0.3333, 0.111], ["Ga", 0.8333, 0.6667, 0.111], ["Ga", 0.8333, 0.1667, 0.111], ["N", 0.1667, 0.6667, 0.1247], ["N", 0.3333, 1.0, 0.1247], ["N", 0.1667, 0.1667, 0.1247], ["N", 0.3333, 0.5, 0.1247], ["N", 0.5, 0.8333, 0.1247], ["N", 0.5, 0.3333, 0.1247], ["N", 0.6667, 0.6667, 0.1247], ["N", 0.8333, 1.0, 0.1247], ["N", 0.6667, 0.1667, 0.1247], ["N", 0.8333, 0.5, 0.1247], ["N", 0.0, 0.8333, 0.1247], ["N", 1.0, 0.3333, 0.1247], ["Ga", 0.1667, 0.6667, 0.1665], ["Ga", 0.3333, 1.0, 0.1665], ["Ga", 0.1667, 0.1667, 0.1665], ["Ga", 0.3333, 0.5, 0.1665], ["Ga", 0.5, 0.8333, 0.1665], ["Ga", 0.5, 0.3333, 0.1665], ["Ga", 0.6667, 0.6667, 0.1665], ["Ga", 0.8333, 1.0, 0.1665], ["Ga", 0.6667, 0.1667, 0.1665], ["Ga", 0.8333, 0.5, 0.1665], ["Ga", 0.0, 0.8333, 0.1665], ["Ga", 1.0, 0.3333, 0.1665], ["N", 0.0, 0.5, 0.1802], ["N", 0.1667, 0.8333, 0.1802], ["N", 0.0, 0.0, 0.1802], ["N", 0.1667, 0.3333, 0.1802], ["N", 0.3333, 0.6667, 0.1802], ["N", 0.3333, 0.1667, 0.1802], ["N", 0.5, 0.5, 0.1802], ["N", 0.6667, 0.8333, 0.1802], ["N", 0.5, 0.0, 0.1802], ["N", 0.6667, 0.3333, 0.1802], ["N", 0.8333, 0.6667, 0.1802], ["N", 0.8333, 0.1667, 0.1802], ["Ga", 0.0, 0.5, 0.222], ["Ga", 0.1667, 0.8333, 0.222], ["Ga", 0.0, 0.0, 0.222], ["Ga", 0.1667, 0.3333, 0.222], ["Ga", 0.3333, 0.6667, 0.222], ["Ga", 0.3333, 0.1667, 0.222], ["Ga", 0.5, 0.5, 0.222], ["Ga", 0.6667, 0.8333, 0.222], ["Ga", 0.5, 0.0, 0.222], ["Ga", 0.6667, 0.3333, 0.222], ["Ga", 0.8333, 0.6667, 0.222], ["Ga", 0.8333, 0.1667, 0.222], ["N", 0.1667, 0.6667, 0.2357], ["N", 0.3333, 1.0, 0.2357], ["N", 0.1667, 0.1667, 0.2357], ["N", 0.3333, 0.5, 0.2357], ["N", 0.5, 0.8333, 0.2357], ["N", 0.5, 0.3333, 0.2357], ["N", 0.6667, 0.6667, 0.2357], ["N", 0.8333, 1.0, 0.2357], ["N", 0.6667, 0.1667, 0.2357], ["N", 0.8333, 0.5, 0.2357], ["N", 0.0, 0.8333, 0.2357], ["N", 1.0, 0.3333, 0.2357], ["H", 0.3333, 1.0, 0.2575], ["H", 0.1667, 0.1667, 0.2575], ["H", 0.3333, 0.5, 0.2575], ["H", 0.5, 0.8333, 0.2575], ["H", 0.6667, 0.6667, 0.2575], ["H", 0.6667, 0.1667, 0.2575], ["H", 0.8333, 0.5, 0.2575], ["H", 0.0, 0.8333, 0.2575], ["H", 1.0, 0.3333, 0.2575], ["O", 0.513, 0.4998, 0.6403], ["N", 0.3296, 0.2367, 0.7453], ["Si", 0.3983, 0.0776, 0.8862], ["Ti", 0.1655, 0.5906, 0.8458], ["N", 0.2279, 0.3144, 0.6458], ["O", 0.0724, 0.4348, 0.754], ["Si", 0.6436, 0.3771, 0.7036], ["N", 0.7666, 0.206, 0.8552], ["N", 0.0607, 0.0105, 0.637], ["O", 0.5115, 0.4663, 0.9621], ["O", 0.7415, 0.9592, 0.9372], ["O", 0.3169, 0.1249, 0.792], ["Si", 0.17, 0.4889, 0.726], ["Ti", 0.9993, 0.8841, 0.9423], ["O", 0.5223, 0.1239, 0.7494], ["N", 0.0869, 0.1136, 0.8411], ["O", 0.6151, 0.2236, 0.6923], ["N", 0.3126, 0.1547, 0.9608], ["Ti", 0.1884, 0.722, 0.6666], ["N", 0.7967, 0.0305, 0.8281], ["Ti", 0.1251, 0.6646, 0.9442], ["Ti", 0.548, 0.9086, 0.6598], ["O", 0.9429, 0.9238, 0.7953], ["O", 0.4556, 0.6889, 0.7874], ["Ti", 0.8885, 0.3899, 0.8657], ["O", 0.4715, 0.8065, 0.9144], ["Si", 0.4683, 0.8389, 0.8801], ["N", 0.1396, 0.5518, 0.6936], ["O", 0.5514, 0.7469, 0.6444], ["O", 0.4452, 0.9952, 0.9621], ["Ti", 0.9895, 0.834, 0.6563], ["O", 0.3818, 0.5491, 0.6801], ["Si", 0.4002, 0.3375, 0.6543], ["Ti", 0.3479, 0.0788, 0.7567], ["O", 0.8821, 0.8347, 0.9723], ["O", 0.388, 0.3984, 0.7941], ["O", 0.8673, 0.2228, 0.9435], ["N", 0.6842, 0.989, 0.6873], ["O", 0.2576, 0.7473, 0.7688], ["Si", 0.2059, 0.215, 0.9424], ["O", 0.0272, 0.6321, 0.7346], ["O", 0.5028, 0.8654, 0.7443], ["Si", 0.8238, 0.0058, 0.6664], ["O", 0.6314, 0.9027, 0.8717], ["N", 0.9662, 0.497, 0.9571], ["O", 0.1572, 0.8142, 0.6362], ["O", 0.1166, 0.5454, 0.8079], ["Si", 0.1509, 0.0151, 0.8512], ["Ti", 0.7017, 0.2487, 0.7631], ["N", 0.4772, 0.3539, 0.6878], ["N", 0.6667, 0.3231, 0.9549], ["O", 0.9703, 0.1587, 0.6676], ["O", 0.6399, 0.7093, 0.9159], ["O", 0.5201, 0.0364, 0.6372], ["O", 0.1386, 0.7057, 0.9066], ["N", 0.8085, 0.5003, 0.6878], ["O", 0.1877, 0.132, 0.6878], ["N", 0.7273, 0.4347, 0.8554], ["Si", 0.7383, 0.5854, 0.8441], ["O", 0.6646, 0.5937, 0.7762], ["O", 0.3151, 0.101, 0.861], ["N", 0.747, 0.997, 0.6333], ["O", 0.848, 0.6522, 0.6381], ["Ti", 0.4987, 0.3406, 0.9385], ["N", 0.9354, 0.2697, 0.8019], ["O", 0.7964, 0.6884, 0.8732], ["O", 0.6362, 0.6621, 0.6914], ["O", 0.8574, 0.6741, 0.821], ["Ti", 0.9869, 0.102, 0.8106], ["Ti", 0.2041, 0.4738, 0.6675], ["Ti", 0.548, 0.1985, 0.656], ["O", 0.1894, 0.3268, 0.9616], ["O", 0.7536, 0.8799, 0.731], ["Si", 0.8332, 0.4992, 0.6519], ["O", 0.017, 0.6165, 0.8569], ["Ti", 0.5251, 0.5744, 0.7987], ["O", 0.2687, 0.6657, 0.9606], ["O", 0.4467, 0.9719, 0.8757], ["N", 0.3951, 0.2016, 0.6378], ["N", 0.8194, 0.3825, 0.9039], ["O", 0.8631, 0.4435, 0.778], ["N", 0.8421, 0.6971, 0.727], ["O", 0.9803, 0.5121, 0.641], ["N", 0.1523, 0.8582, 0.9598], ["O", 0.7755, 0.1582, 0.7436], ["O", 0.1196, 0.8863, 0.8284], ["Si", 0.1311, 0.7633, 0.7558], ["O", 0.124, 0.2085, 0.7812], ["Si", 0.985, 0.8161, 0.8071], ["Ti", 0.2989, 0.283, 0.7108], ["N", 0.0552, 0.761, 0.6848], ["Si", 0.7777, 0.7827, 0.7083], ["Si", 0.0027, 0.4234, 0.786], ["O", 0.8731, 0.097, 0.8916], ["Si", 0.9353, 0.6427, 0.7076], ["N", 0.6957, 0.3533, 0.6379], ["Si", 0.7697, 0.0513, 0.863], ["Si", 0.7827, 0.1736, 0.8186], ["Si", 0.5313, 0.6217, 0.6653], ["Si", 0.11, 0.1469, 0.6595], ["O", 0.3271, 0.5976, 0.7374], ["O", 0.5556, 0.7546, 0.9653], ["N", 0.0308, 0.08, 0.936], ["N", 0.8675, 0.8817, 0.6784], ["Si", 0.8255, 0.3538, 0.9402], ["O", 0.0753, 0.4263, 0.8624], ["O", 0.1815, 0.3601, 0.7105], ["Ti", 0.6709, 0.984, 0.729], ["N", 0.6817, 0.4014, 0.739], ["O", 0.3727, 0.8355, 0.6757], ["O", 0.6587, 0.1739, 0.7991], ["Ti", 0.0125, 0.7319, 0.8861], ["Si", 0.315, 0.0046, 0.9496], ["Si", 0.5971, 0.8099, 0.9331], ["O", 0.017, 0.7405, 0.78], ["O", 0.2036, 0.9155, 0.7415], ["Si", 0.7393, 0.6535, 0.9063], ["O", 0.5294, 0.229, 0.8966], ["N", 0.8991, 0.7198, 0.9215], ["Si", 0.2806, 0.2465, 0.781], ["O", 0.3283, 0.2947, 0.9186], ["O", 0.3101, 0.012, 0.9154], ["O", 0.3466, 0.7105, 0.8616], ["O", 0.5944, 0.579, 0.8344], ["O", 0.2489, 0.6044, 0.6385], ["Si", 0.8836, 0.0971, 0.9262], ["Ti", 0.7957, 0.5645, 0.7594], ["Si", 0.6724, 0.3723, 0.8883], ["O", 0.0813, 0.9131, 0.8806], ["O", 0.6369, 0.4801, 0.9076], ["Si", 0.3881, 0.7247, 0.7604]]}, "definitions": "The barrier for holes is the channel's valence edge less the insulator's, and that for electrons is the insulator's conduction edge less the channel's. By our own rule, the glass's valence edge passes over one filled level for every 20 anions, which in oxides usually puts it 0.2 to 0.7 eV under the highest, and with nitrogen can put it further. Its conduction edge passes over up to as many empty levels that are spread over fewer than ten atoms.", "run_times": ["r²SCAN and HSE06 on the channel's crystal (4 atoms): 11 s on 16 vCPUs (Intel Xeon).", "melt, quench and vibrations of the glass with PET-MAD, 6 runs (115 atoms): 2,251 to 2,947 s each on 4 vCPUs (AMD EPYC).", "r²SCAN relaxation of the glass in the DFT code, 6 runs (115 atoms): 205 to 795 s each on 16 vCPUs (AMD EPYC, Intel Xeon).", "levels of the glass in the DFT code, once with HSE06 and twice with dielectric-dependent PBE0, 6 runs (115 atoms): 289 to 1,061 s each on 16 vCPUs (AMD EPYC, Intel Xeon).", "melt and quench of the insulator on the channel with PET-MAD, 10 runs (299 atoms): 1,010 to 1,672 s each on 16 vCPUs (AMD EPYC, Intel Xeon).", "r²SCAN relaxation of the stack in the DFT code, 10 runs (389 atoms): 369 to 965 s each on 16 vCPUs (AMD EPYC, Intel Xeon)."]}